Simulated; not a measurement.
{"film": "amorphous In–Ga–Zn oxide (In:Ga:Zn = 1:2:1)", "defect": "one F in place of an O", "series": "F atoms in place of O in amorphous In–Ga–Zn oxide (In:Ga:Zn = 1:2:1), from site to site", "method": "Plane-wave PAW DFT in our DFT code, at the one k-point (¼, ¼, ¼) and at the film's own fixed lattice. r²SCAN found the structures, with the middle of a smooth cutoff at 330 eV in the searches and then at 540 eV. HSE06, DD-PBE0 and HISS are single points at those structures, at 510 eV. DD-PBE0 has 1/ε∞ = 0.287 of exact exchange, by the film's calculated ε∞, and HISS is a double range-separated hybrid. An even number of electrons was relaxed without spin, and then tested for a lower magnetic state in r²SCAN, but not in the hybrids. \"HSE06, relaxed\" is no single point, but has each structure converged again in HSE06. At each charge DFT relaxed starting structures about the site. Where a first round of those gave a form of the wanted sort, with an even number of electrons, a learned potential proposed more. The lowest form of that sort was taken, which needn't be the lowest in the cell. Where hops were searched, it then settled, step by step, into any lower minimum that it reaches with its charge kept, either over less than 0.2 eV or, if that minimum is no hop away, by a way no higher than its lowest hop. The film wasn't annealed about it. At +1 it's the ion F⁻ at the chosen O's site, or within 2.5 Å of it. At −1, r²SCAN searched for a form that traps two further electrons on metals, of which one lies within 4.2 Å of that site or of the ion. Where there is none, or the level (+1/−1) lies over the conduction edge, it's a shallow donor as far as this search shows, and any such trap is at most metastable. Its starts had the ion at or beside its site, so that form and level are for an ion that has had no time to diffuse away. Parting into a neutral vacancy and a distant ion is often lower, and is estimated apart, where both were calculated. That adds the vacancy's formation energy to that of the added ion that is its cell's lowest in r²SCAN, with no interaction or barrier. Charge 0 wasn't searched, since all three traps of one electron that we tested gave it to the band in a larger cell. A formation energy has the Fermi level at the same method's conduction edge, counts F from ½F₂ and O from ½O₂ at rest, and has Kumagai and Oba's correction for a charge's images. A level (q/q′) is the Fermi level at which those charges' lowest forms tie. Unless they say otherwise, levels are counted from the same method's conduction edge in the perfect cell, with its atoms at rest, so a positive one is in the band. The valence edge is that cell's highest filled level, and a level under it means that the holes would rather be in the band. Two charges' forms may lie at different places, and what is calculated from both then includes the energy of that move. The edges are from a 2×2×2 mesh through Γ. Electrons that spread over more than a quarter of the atoms are the band's, and give no value. Atoms' charges and spins, lengths and harmonic wavenumbers are r²SCAN's, the last with all but the defect's own atoms held. A free energy adds the ideal gases, those atoms' modes and an O₂'s spin states, less the chosen O's three modes for each O of the film that those atoms include or replace, and no other change in the film's vibrations or edges. To see whether the glass itself had relaxed, each of r²SCAN's forms was undone and relaxed, which can miss a gain. A form one hop away wasn't, and may include one. It's the end of a hop that was recorded, and others may end lower. In, Ga and Zn count as bonded to O, F or N within 2.65, 2.35 and 2.5 Å, and to Cl within 0.35 more. Two anions are bonded within 2.1 Å, or 2.3 with Cl. A metal's count of O leaves out an added O₂. Its bond to O is broken or made if it passes that length by 0.15 Å on both sides. Coordinates are in Å from the middle of the defect's anions, or from the O that has most of a lone hole, as are a form's distances to the chosen site and to other forms. The film's change leaves out any atom that is added or taken out, with its bonds.", "film's_making": "The film is modelled by 8 cubic, periodic and stoichiometric cells of 171 atoms, with no surface and no hydrogen of their own. A learned potential cooled each from a melt, at 10 K/ps from 1,900 to 700 K, at no pressure. r²SCAN relaxed the cells to zero pressure, though a cube keeps a shear stress of about 1 GPa, and aged them: it put a vacancy (neutral, and +2) or a proton at each O, or a hydride beside each metal atom, relaxed, undid that and relaxed again, and kept any form that was over 0.04 eV lower with no O–O or metal–metal bond. A wider search can still find lower ones. A sputtered or ALD film isn't made so, and its structure may differ.", "known_errors": "At 30 sites of ten such defects in three compositions, r²SCAN's search was repeated with up to twice the starts and other random shakes. Of their 55 forms, 51 kept their energy within 0.05 eV. The other four differed by 0.3 to 0.5 eV (20 to 35% of r²SCAN's mean gap), two each way, so a search can miss a lower form. The two that fell were among the five traps beside F or Cl, so the level (+1/−1) may well be too high, there by 0.15 eV. In cells four times as large, relaxed again in r²SCAN at the lower cutoff and with no new search, 55 formation energies moved by 0.13 eV, and 39 levels by 0.12 (root mean squares; both about 9% of that gap). Those of charged added O, of two holes and of two trapped electrons moved by up to 0.5. At the same structures, 16 r²SCAN levels differed in VASP by 0.04 eV, and 47 formation energies by 0.08 (root mean squares; 3 and 6% of that gap). From each method's conduction edge, 27 two-electron levels of added O, and of N, F or Cl in an O's place, lay on average 0.60 eV higher in r²SCAN than in the RPA with G₀W₀'s edge, and 0.42 higher in HSE06 (20 and 14% of G₀W₀'s gap). DD-PBE0's and HISS's differed from the RPA's by 2 and 4% of it (root mean squares).", "lab_check": "No energy or level of this defect in an amorphous film was compared with a measurement, so those and their trends with composition are unchecked. In crystals, the enthalpies of making ZnF₂ and GaF₃ from their metals' oxides and F₂, with O₂ given off, were compared with measured ones, at 298 K and with r²SCAN's harmonic modes. HSE06's were 2.5% off (0.05 eV for each F; a root mean square), within our bar of 0.2 eV, r²SCAN's and DD-PBE0's 3%, and HISS's 6%. In crystalline In₂O₃ and ZnO, r²SCAN's search found no form that traps further electrons. That agrees with measured films of In₂O₃ and (Mg,Zn)O, in which F is a shallow donor, though most of their F gives no carrier. HSE06's gap of amorphous InGaZnO₄ is 21% under measured ones, and DD-PBE0's and HISS's are 8 to 9% over.", "cell": {"atoms": "In18 Ga36 Zn18 O99", "side_Å": 12.93, "film's_density_g/cm³": 5.66}, "site": "cell 8, site 113 (Ga2Zn), an O that was chosen at random, apart from its cell's others, though its defect then led to a lower form of the cell", "that_O_in_the_perfect_film": {"its_metals_(and_how_many_O_each_has)": "Ga at 1.83 Å (4 O), Zn at 1.91 Å (4 O), Ga at 1.97 Å (5 O)", "Bader_charge_e": -1.3, "electron's_potential_energy_over_the_mean_at_O_eV": 0.03, "atoms_within_3.5_Å_of_it_xyz": "O 0.00 0.00 0.00; Ga -0.33 1.14 -1.39; Zn -1.13 -1.54 0.09; Ga 0.56 0.15 1.88; O -1.13 -1.01 2.18; O 2.29 0.77 1.26; Ga 2.84 -0.58 0.14; O 0.73 2.64 -1.25; O -2.04 1.85 -1.29; O 2.42 -1.00 -1.58; O -0.01 0.52 -3.09; O 0.13 1.86 2.53; O -3.02 -0.82 0.30; O 2.16 -2.08 1.04"}, "cell's_gap_eV": {"r²SCAN": 1.76, "HSE06": 2.9, "DD-PBE0": 3.97, "HISS": 3.84, "HSE06, relaxed": 2.95}, "calculated_static_permittivity_in_the_correction": 12.2, "charges": [{"charge": "+1", "starting_structures": "26", "it_is": "a fluoride ion", "its_anions": [{"atom": "F", "its_metals_(and_how_many_O_each_has)": "Ga at 1.86 Å (3 O), Zn at 1.98 Å (3 O)", "Bader_charge_e": -0.78}], "from_the_chosen_site_Å": 0.43, "film's_change": {"furthest_move": "Ga by 0.37 Å"}, "atoms_within_3.5_Å_xyz": "F 0.00 0.00 0.00; Ga -0.32 1.29 -1.30; Zn -1.06 -1.57 0.56; Ga 0.78 0.18 2.61; O -0.85 -0.88 2.50; O 0.83 2.63 -0.88; O 2.28 0.70 1.65; O -2.00 1.89 -0.97; O 2.48 -1.03 -1.16; O 0.13 0.56 -2.88; Ga 2.93 -0.63 0.56; O -2.87 -0.78 0.74; Zn 1.88 -0.12 -2.78; O 2.26 -2.11 1.49; O -1.03 -3.34 -0.04", "its_own_atoms'_wavenumbers_cm⁻¹": [493, 269, 159], "formation_energy_eV": {"r²SCAN": -0.67, "HSE06": -0.47, "DD-PBE0": -0.05, "HISS": -0.14, "HSE06, relaxed": -0.44}, "of_which_the_images'_correction_in_r²SCAN_eV": 0.12, "to_add_for_a_free_energy_eV": {"against": "1 bar of F₂ and 0.2 bar of O₂", "100 °C": -0.07, "250 °C": -0.09, "400 °C": -0.12}}, {"charge": "−1", "starting_structures": "41, of which 22 shared their charge with a band, or had no bond to hold it", "it_is": "a fluoride ion, with two electrons trapped near it", "its_anions": [{"atom": "F", "its_metals_(and_how_many_O_each_has)": "Zn at 2.01 Å (4 O), Ga at 2.15 Å (4 O)", "Bader_charge_e": -0.81}], "trapped_electrons": {"of_the_highest_filled_level": "Zn with 2 O has 24% (and gains 0.47 e), Ga with 3 O has 23% (and gains 0.64 e)", "closest_of_those_metals": "Zn–Ga at 2.43 Å, against 3.16 in the perfect film"}, "from_the_chosen_site_Å": 1.87, "film's_change": {"furthest_move": "Zn by 0.73 Å", "move_over_0.5_Å": "1 Zn and 1 O", "bonds_broken": "1 Zn–O", "bonds_made": "1 Zn–O"}, "atoms_within_3.5_Å_xyz": "F 0.00 0.00 0.00; Zn -1.03 1.04 1.38; Ga 1.16 -1.22 1.34; Ga 0.16 -0.67 -2.32; O 1.00 0.41 2.26; O 1.29 0.91 -2.19; In 0.57 2.47 -1.05; O -0.38 -2.34 1.39; O -1.53 0.23 -2.39; O -2.68 -0.08 0.96; O -0.91 2.69 0.36; O 2.74 -0.79 0.37; Ga -2.23 -1.92 1.34; Zn -0.46 -2.86 -1.47; In -3.04 -0.41 -1.20; O -2.31 -2.34 -0.58; O 2.16 2.62 0.37; Ga 2.33 1.66 1.87", "its_own_atoms'_wavenumbers_cm⁻¹": [345, 257, 195], "trapped_electrons'_Kohn–Sham_level_from_the_conduction_edge_eV": {"r²SCAN": -0.62, "HSE06": -1.23, "DD-PBE0": -2.16, "HISS": -1.75, "HSE06, relaxed": -1.28}, "formation_energy_eV": {"r²SCAN": 0.48, "HSE06": 0.36, "DD-PBE0": -0.05, "HISS": 0.22, "HSE06, relaxed": 0.31}, "of_which_the_images'_correction_in_r²SCAN_eV": 0.11, "to_add_for_a_free_energy_eV": {"against": "1 bar of F₂ and 0.2 bar of O₂", "100 °C": -0.07}}], "between_the_charges'_forms_in_r²SCAN_Å": {"+1 and −1": 2.1}, "levels_from_the_conduction_edge_eV": {"(+1/−1)": {"r²SCAN": 0.57, "HSE06": 0.42, "DD-PBE0": 0.0, "HISS": 0.18, "HSE06, relaxed": 0.37}}, "stablest_of_these_charges_at_the_conduction_edge,_before_any_hop": {"r²SCAN": "+1", "HSE06": "+1", "DD-PBE0": "+1", "HISS": "+1", "HSE06, relaxed": "+1"}, "those_methods_agree_on_it": true, "notes": ["Adding this defect and undoing it lowered the cell by 0.54 eV in r²SCAN, so the search began again from the lower cell, in which the chosen O may have moved, and all values are counted from that.", "At charge −1 the ion lies 1.9 Å from its site, so that form may be better seen as an added ion near a neutral vacancy.", "In r²SCAN, HSE06, DD-PBE0, HISS and relaxed HSE06 it's a shallow donor here, unless the ion can leave its site behind, and this form at −1 is at most metastable."], "note_on_the_runs": "A run of rough relaxations has up to four, with the time of all and the steps of the longest.", "run_times": ["rough r²SCAN relaxations of a search, in our DFT code, 61 runs (171 atoms): 66 to 2,506 s each on 4 vCPUs (AMD EPYC, Intel Xeon).", "relaxations with a learned potential, and not DFT, 2 runs (171 atoms): 5 to 8 s each on one shared H100.", "r²SCAN relaxation and single point, in our DFT code, 4 runs (171 atoms): 171 to 248 s each on 8 vCPUs (AMD EPYC, Intel Xeon).", "single points in HSE06, DD-PBE0, HISS, with the search for lower states, in our DFT code, 3 runs (171 atoms): 45 to 60 s each on one H100.", "HSE06 relaxation and single point, in our DFT code, 3 runs (171 atoms): 23 to 33 s each on one H100.", "r²SCAN force constants by finite differences, in our DFT code, 3 runs (171 atoms): 170 to 263 s each on 8 vCPUs (AMD EPYC).", "the molecule F₂ in each method, with its modes, in our DFT code (2 atoms): 127 s on 8 vCPUs (AMD EPYC).", "the molecule O₂ in each method, in our DFT code (2 atoms): 88 s on one H200.", "rough r²SCAN relaxations of a search, in our DFT code (171 atoms): 32 s on 8 vCPUs (AMD EPYC).", "single points in r²SCAN, HSE06, DD-PBE0, HISS, with the search for lower states, in our DFT code (171 atoms): 142 s on one H100.", "single points in HSE06, with the search for lower states, in our DFT code (171 atoms): 52 s on one H100."]}